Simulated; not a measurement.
{"material": "amorphous SiO₂/largely crystalline HfO₂ with an oxide layer of 75% W and 25% Na", "family": "dipole layers between amorphous silica and largely crystalline hafnia", "design": {"dopant": "W", "codopant": "Na", "share": 25}, "added_cations_1e14_per_cm2": {"Na": 1.81, "W": 5.44}, "method": "Learned potentials made this structure. NEP89 quenched the two films, and PET-MAD relaxed them, and then, with every mass set to 25 u, melted the middle of the stack at 5000 K, held it at 3200 K for 4.5 ps, cooled it to 1400 K in 9 ps and then to 100 K, and relaxed it. r²SCAN at 500 eV (PAW, Γ point, dipole correction) then relaxed it for up to 12 steps, towards 0.12 eV/Å. Atoms tagged 0 stayed where the potentials put them, and those tagged 2 moved as one body. The undoped stacks' and crystalline oxides' values were calculated beforehand in the DFT code, with the same PAW files. A threshold shift is the vacuum step of a blank, which is the same stack with a layer of HfO₂, less this stack's.", "check_against_measurements": "This method missed its check: for six elements, differences between mean shifts were 0.32 V off, where 0.25 was allowed and predicting no change gives 0.44. That supports a large change's direction, and not its size. The other quantities are unchecked. No measured shift was compared for Na. No measured shift was compared for W.", "limits": "There is no silicon channel, gate metal or fixed charge, and the layer was put at the interface by hand. The potentials have no explicit long-range electrostatics. PET-MAD's energies favour large dipoles more than r²SCAN's do, so it probably exaggerates differences between layers. The slab's free faces can set its gap. The melt's height is fixed by an assumed volume for each oxide, which the added thickness mostly repeats.", "note": "This is one small glass. Its step scatters from glass to glass by 0.6 to 1.2 V, depending on the layer, so only the mean of many is a prediction. A state's shares are as the DFT code divides it among the atoms, and another division would give other shares.", "zero_of_the_shifts": "The blank only adds HfO₂ to HfO₂, which should shift nothing, yet its vacuum step lies 0.26 ± 0.05 V from that of the stack with no layer, for an unknown cause. So the zero of these shifts is unsure by about that much, and those from the blank were mostly more negative than the measured ones.", "threshold_shift_of_all_cells_V": {"mean": -0.614, "standard_error": 0.08, "cells": 126, "mean_from_the_stack_with_no_layer": -0.355}, "r2SCAN": {"vacuum_step_hafnia_less_silica_eV": -1.019, "slab_gap_eV": 2.963, "highest_filled_state_shares": {"O": 0.95, "Si": 0.0, "Hf": 0.05, "W": 0.0, "Na": 0.0}, "lowest_empty_state_shares": {"O": 0.38, "Si": 0.02, "Hf": 0.02, "W": 0.58, "Na": 0.0}, "threshold_shift_V": -0.395, "largest_force_left_eV_per_angstrom": 2.179, "dopants": {"Na": {"effective_coordination_number": 4.67, "oxygen_bond_angstrom": 2.458, "share_of_its_oxygens_on_Si": 0.0, "share_of_its_oxygens_on_Hf": 0.8}, "W": {"effective_coordination_number": 4.55, "oxygen_bond_angstrom": 1.838, "share_of_its_oxygens_on_Si": 0.32, "share_of_its_oxygens_on_Hf": 0.5}}, "Si_O_Si_bridges": 43, "oxygens_on_one_Si": 10, "O_O_bonds": 0}, "structure_from_the_learned_potentials": {"cell_angstrom": [10.5, 10.5, 30.0], "elements": "O O O O O Si Si O Si Si Si O Si Si O O O Si O Si Si O O Si Si Si O O O O O Si O O O O O O O O Si O O O Si O O O O O O O O Si O O O Si Si O Si Si Si O Si O Si O O O O O Hf O O O Hf O Hf O O O O O O O Hf O O O Hf Hf O O O O Hf O O O O O O Hf Hf O Hf O Hf O O Hf O O Hf Hf O O Hf O Hf O Hf O Hf O Hf O O Hf O Hf O O Hf O O O O O O O Hf Hf O W O O O Na O O O W O O W O O O O W O W W O O Na O O O", "tags": "101011000000111100101101001100010011001110100001010111001011010010110110211222221212112212212221212111111112222111222112211211122212121221211211111111111111111111111111111", "positions_angstrom": [[2.448, 5.24, 10.26], [6.463, 9.793, 5.229], [5.242, 7.895, 11.852], [7.145, 3.904, 5.61], [6.979, 4.063, 11.84], [9.286, 0.78, 8.959], [5.062, 9.721, 6.067], [4.737, 3.018, 6.153], [2.286, 0.317, 6.147], [1.471, 7.931, 7.416], [6.609, 5.971, 8.502], [3.157, 4.156, 7.883], [2.711, 5.334, 11.849], [9.009, 7.6, 12.268], [1.195, 8.136, 9.02], [4.226, 5.698, 12.36], [5.326, 6.929, 8.128], [5.747, 4.28, 6.345], [10.156, 7.814, 11.173], [3.699, 2.698, 7.343], [0.386, 8.883, 10.202], [6.732, 1.917, 13.177], [3.79, 0.089, 5.511], [5.89, 3.064, 12.395], [8.681, 3.822, 6.178], [6.807, 9.943, 8.496], [9.762, 9.916, 9.667], [2.162, 6.811, 12.289], [4.597, 8.189, 5.958], [6.177, 4.528, 7.896], [0.676, 4.201, 8.522], [3.916, 1.896, 10.063], [8.748, 3.639, 7.798], [8.982, 10.395, 5.29], [7.809, 8.635, 12.039], [6.86, 5.94, 10.077], [1.889, 9.407, 6.858], [8.011, 6.479, 7.782], [2.332, 3.942, 12.62], [7.646, 0.775, 8.943], [2.161, 4.092, 9.167], [4.516, 2.015, 8.562], [2.187, 1.212, 12.643], [9.978, 0.842, 7.506], [9.97, 1.032, 5.89], [5.452, 10.163, 7.606], [8.366, 7.775, 5.467], [2.484, 2.694, 9.958], [2.732, 6.909, 7.164], [1.349, 9.745, 11.14], [0.962, 0.732, 5.283], [5.755, 9.749, 17.634], [3.605, 0.393, 10.586], [2.643, 10.376, 11.802], [9.45, 2.54, 5.531], [2.49, 1.681, 7.02], [8.474, 6.099, 12.163], [7.912, 9.303, 5.808], [6.358, 8.955, 11.401], [6.477, 9.057, 9.793], [9.066, 6.73, 6.522], [7.863, 5.133, 11.056], [4.341, 6.862, 6.818], [4.889, 5.607, 5.913], [5.9, 0.552, 13.471], [9.337, 5.275, 5.84], [9.732, 3.626, 9.066], [5.916, 10.369, 12.01], [0.046, 7.358, 6.852], [4.9, 2.581, 11.172], [9.109, 4.542, 10.23], [7.828, 9.237, 7.442], [9.563, 9.541, 23.231], [9.371, 6.114, 21.128], [9.904, 7.797, 18.982], [0.176, 0.791, 22.951], [6.895, 7.79, 24.322], [5.743, 2.54, 24.761], [4.304, 2.539, 23.241], [2.935, 9.532, 24.704], [3.577, 0.275, 18.865], [0.491, 6.041, 24.767], [7.821, 5.517, 14.783], [5.744, 6.044, 24.761], [7.363, 3.073, 19.155], [9.218, 2.524, 21.103], [6.895, 4.291, 24.327], [2.934, 6.035, 24.715], [9.403, 0.765, 18.682], [0.177, 4.289, 22.954], [9.56, 2.541, 23.234], [2.574, 7.859, 20.753], [2.898, 0.789, 22.756], [5.424, 4.289, 22.945], [2.935, 2.531, 24.72], [4.255, 4.559, 19.032], [9.562, 6.041, 23.23], [4.031, 2.485, 21.153], [0.492, 2.538, 24.771], [1.638, 4.798, 17.39], [5.14, 6.855, 17.263], [6.492, 0.73, 20.326], [1.611, 9.555, 20.467], [5.218, 6.33, 19.343], [0.417, 6.01, 18.516], [1.663, 6.105, 20.093], [2.719, 9.198, 17.735], [5.425, 7.787, 22.936], [4.306, 6.037, 23.241], [2.901, 7.777, 22.755], [8.182, 2.544, 24.699], [8.204, 7.749, 20.541], [6.194, 8.028, 20.236], [9.672, 4.55, 18.956], [1.643, 7.786, 24.34], [1.642, 4.286, 24.347], [8.151, 4.291, 22.742], [7.197, 7.656, 15.999], [5.792, 5.67, 15.832], [8.151, 0.795, 22.742], [6.892, 0.791, 24.324], [3.565, 9.393, 16.037], [5.45, 9.787, 19.574], [8.182, 9.541, 24.692], [3.032, 4.116, 20.526], [1.833, 2.584, 19.911], [8.397, 0.753, 20.509], [2.899, 4.278, 22.763], [0.492, 9.538, 24.768], [4.308, 9.537, 23.233], [5.245, 7.15, 14.414], [1.644, 0.787, 24.342], [1.771, 7.328, 17.178], [0.179, 7.791, 22.946], [8.448, 4.369, 20.535], [5.744, 9.541, 24.754], [8.183, 6.044, 24.694], [7.961, 9.281, 19.05], [8.153, 7.788, 22.739], [4.086, 9.609, 21.167], [4.087, 6.126, 21.092], [5.422, 0.791, 22.939], [2.69, 0.834, 20.594], [5.477, 8.878, 15.972], [9.178, 9.111, 16.443], [3.182, 2.516, 13.585], [9.798, 6.375, 16.623], [8.844, 2.973, 16.63], [3.283, 9.222, 12.777], [0.211, 2.605, 18.151], [4.386, 1.073, 13.808], [7.341, 5.413, 17.371], [7.029, 5.74, 20.077], [2.218, 5.909, 15.946], [9.803, 2.129, 9.695], [3.826, 5.042, 15.721], [8.702, 6.933, 15.373], [6.333, 10.085, 14.652], [2.846, 7.263, 14.674], [0.885, 9.906, 17.793], [3.738, 8.003, 19.106], [9.591, 9.488, 18.085], [5.975, 3.484, 16.399], [7.466, 3.625, 17.436], [3.831, 7.434, 13.098], [9.181, 9.495, 21.178], [2.552, 2.602, 15.164], [3.714, 3.17, 17.211], [4.799, 3.553, 13.529], [1.066, 5.377, 14.805], [9.468, 7.703, 13.862]]}, "structure_after_r2SCAN": {"cell_angstrom": [10.5, 10.5, 30.0], "elements": "O O O O O Si Si O Si Si Si O Si Si O O O Si O Si Si O O Si Si Si O O O O O Si O O O O O O O O Si O O O Si O O O O O O O O Si O O O Si Si O Si Si Si O Si O Si O O O O O Hf O O O Hf O Hf O O O O O O O Hf O O O Hf Hf O O O O Hf O O O O O O Hf Hf O Hf O Hf O O Hf O O Hf Hf O O Hf O Hf O Hf O Hf O Hf O O Hf O Hf O O Hf O O O O O O O Hf Hf O W O O O Na O O O W O O W O O O O W O W W O O Na O O O", "tags": "101011000000111100101101001100010011001110100001010111001011010010110110211222221212112212212221212111111112222111222112211211122212121221211211111111111111111111111111111", "positions_angstrom": [[2.444, 5.306, 10.27], [6.463, 9.793, 5.229], [5.26, 8.01, 11.839], [7.145, 3.904, 5.61], [6.969, 4.227, 11.883], [9.284, 0.796, 8.96], [5.062, 9.721, 6.067], [4.737, 3.018, 6.153], [2.286, 0.317, 6.147], [1.471, 7.931, 7.416], [6.609, 5.971, 8.502], [3.157, 4.156, 7.883], [2.74, 5.433, 11.864], [9.086, 7.675, 12.235], [1.226, 8.17, 9.013], [4.265, 5.798, 12.348], [5.326, 6.929, 8.128], [5.747, 4.28, 6.345], [10.237, 7.884, 11.156], [3.699, 2.698, 7.343], [0.446, 8.955, 10.19], [6.766, 2.052, 13.098], [3.79, 0.089, 5.511], [5.885, 3.211, 12.395], [8.681, 3.822, 6.178], [6.807, 9.943, 8.496], [9.783, 9.946, 9.666], [2.2, 6.898, 12.362], [4.597, 8.189, 5.958], [6.177, 4.528, 7.896], [0.676, 4.201, 8.522], [3.937, 1.986, 10.081], [8.748, 3.639, 7.798], [8.982, 10.395, 5.29], [7.86, 8.686, 12.032], [6.877, 5.995, 10.069], [1.889, 9.407, 6.858], [8.011, 6.479, 7.782], [2.363, 4.04, 12.636], [7.644, 0.78, 8.934], [2.164, 4.142, 9.178], [4.516, 2.015, 8.562], [2.163, 1.299, 12.701], [9.978, 0.842, 7.506], [9.97, 1.032, 5.89], [5.452, 10.163, 7.606], [8.366, 7.775, 5.467], [2.493, 2.753, 9.969], [2.732, 6.909, 7.164], [1.416, 9.839, 11.094], [0.962, 0.732, 5.283], [6.08, 10.4, 17.511], [3.659, 0.507, 10.663], [2.66, 10.485, 11.843], [9.45, 2.54, 5.531], [2.49, 1.681, 7.02], [8.574, 6.174, 12.106], [7.912, 9.303, 5.808], [6.421, 9.026, 11.384], [6.52, 9.03, 9.775], [9.066, 6.73, 6.522], [7.893, 5.21, 11.049], [4.341, 6.862, 6.818], [4.889, 5.607, 5.913], [5.949, 0.677, 13.349], [9.337, 5.275, 5.84], [9.732, 3.635, 9.065], [6.017, 10.489, 11.889], [0.046, 7.358, 6.852], [4.892, 2.757, 11.159], [9.1, 4.554, 10.217], [7.828, 9.237, 7.442], [9.721, 10.294, 23.166], [9.45, 6.845, 20.99], [9.882, 8.552, 18.808], [0.334, 1.544, 22.887], [7.053, 8.544, 24.257], [5.902, 3.294, 24.696], [4.462, 3.292, 23.177], [3.093, 10.286, 24.639], [3.86, 0.943, 18.717], [0.649, 6.794, 24.702], [7.796, 5.726, 14.643], [5.902, 6.797, 24.696], [7.788, 3.448, 19.153], [9.428, 3.269, 21.085], [7.054, 5.045, 24.262], [3.092, 6.789, 24.65], [9.81, 1.557, 18.785], [0.335, 5.042, 22.89], [9.719, 3.294, 23.169], [2.831, 8.535, 20.675], [3.056, 1.542, 22.691], [5.582, 5.042, 22.88], [3.093, 3.284, 24.655], [4.28, 5.218, 18.941], [9.72, 6.794, 23.165], [4.203, 3.225, 21.072], [0.65, 3.291, 24.706], [1.673, 5.342, 17.604], [5.516, 7.355, 17.176], [6.541, 1.402, 20.343], [1.902, 10.196, 20.106], [5.358, 6.907, 19.274], [0.482, 6.773, 18.492], [1.739, 6.896, 20.083], [2.801, 9.755, 17.715], [5.583, 8.54, 22.871], [4.465, 6.79, 23.176], [3.059, 8.53, 22.691], [8.341, 3.298, 24.634], [8.493, 8.624, 20.47], [6.51, 8.557, 20.078], [9.601, 5.256, 18.746], [1.802, 8.539, 24.276], [1.8, 5.039, 24.282], [8.31, 5.044, 22.677], [7.603, 8.245, 15.733], [5.956, 5.946, 15.822], [8.309, 1.548, 22.677], [7.05, 1.545, 24.26], [3.804, 9.778, 16.108], [5.739, 10.369, 19.45], [8.341, 10.295, 24.627], [3.13, 4.785, 20.452], [2.014, 3.189, 19.849], [8.48, 1.542, 20.443], [3.057, 5.032, 22.698], [0.651, 10.292, 24.703], [4.466, 10.29, 23.168], [5.34, 7.248, 14.352], [1.802, 1.54, 24.278], [1.983, 7.805, 17.28], [0.338, 8.545, 22.882], [8.572, 5.054, 20.526], [5.902, 10.294, 24.69], [8.342, 6.798, 24.629], [8.077, 10.253, 19.127], [8.312, 8.542, 22.675], [4.309, 10.297, 21.079], [4.231, 6.827, 21.025], [5.58, 1.544, 22.875], [2.985, 1.494, 20.466], [5.708, 9.255, 16.072], [9.006, 10.387, 16.48], [3.204, 2.617, 13.6], [10.115, 6.921, 16.503], [9.198, 3.517, 16.576], [3.316, 9.324, 12.795], [0.61, 3.298, 17.97], [4.43, 1.177, 13.687], [7.769, 6.07, 17.079], [6.974, 5.959, 19.891], [2.385, 6.22, 16.071], [9.802, 2.142, 9.696], [3.986, 5.332, 15.979], [8.816, 7.046, 15.319], [6.412, 10.214, 14.502], [2.97, 7.506, 14.751], [0.957, 10.42, 17.456], [4.024, 8.659, 19.018], [9.693, 10.385, 17.997], [6.401, 4.005, 16.668], [8.01, 4.277, 17.54], [3.904, 7.548, 13.114], [9.442, 10.314, 21.124], [2.653, 2.736, 15.212], [4.313, 3.176, 17.394], [4.817, 3.66, 13.57], [1.336, 5.478, 14.95], [9.608, 7.764, 13.793]]}, "run_times": ["melt and quench of 2 cells with the learned potential PET-MAD, 64 runs (171 atoms): 2,325 to 6,696 s each on 4 vCPUs (AMD EPYC, Intel Xeon).", "r²SCAN relaxation, 127 runs (171 atoms): 141 to 1,203 s each on 16 vCPUs (AMD EPYC, Intel Xeon).", "HSE06 single point, 4 runs (171 atoms): 728 to 1,085 s each on 16 vCPUs (AMD EPYC, Intel Xeon)."]}